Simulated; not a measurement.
{"formula": "Mg2HfNi9", "space_group": "R-3m", "property": "orbital make-up of the electronic states", "method": {"name": "r²SCAN, with Löwdin's projections of the states", "program": "our DFT code", "known_error": "In our tests on 61 crystals, our DFT code and VASP agreed within 0.05 eV on a centre and 1 point on a share nine times in ten, but another choice of orbitals often changes a share by 10 to 60% of itself, and typically moves a centre by 0.1 eV, or by 0.3 for an early metal's d and 0.7 for a metal's p."}, "notes": ["Our DFT code projects the states on free atoms' orbitals, made orthogonal by Löwdin's method, and our own script averages over energy, so counts and shares are approximate.", "A shell's centre is the mean energy of the middle 80% of its filled states, over all its element's atoms, and its marks are the means around their 10% and 90% points. Its count includes its share of the bonds, so a formally empty shell has one too.", "Energies are from the Fermi level, and states are counted down to −12 eV, or −17 for Hf 5d. A shell may have gaps between its marks, so its centre is a mean and needn't be a level. Weight in a distant band can pull a mark far out, and the centre too.", "Densities of states are of both spins, and are converged to about 5%, except beside narrow peaks and in dips. Those at the Fermi level are averaged over about 0.1 eV, so beside a steep edge they take in its tail.", "The rest of the states lies in shells that aren't named, such as most elements' outer s, or in no orbital, as between the atoms. Most metals' empty p shells aren't projected on, so their neighbours' counts and shares take in part of that weight.", "These states are calculated without spin–orbit coupling, which would split Hf 5d."], "caution": "The crystal's structure or ground state is in some doubt; see the notes after the results.", "structure": {"cell": {"a": 4.722, "c": 23.373}, "sites": [["Mg", "6c", 0, 0, 0.1428], ["Hf", "3a", 0, 0, 0], ["Ni", "3b", 0, 0, 0.5], ["Ni", "6c", 0, 0, 0.334], ["Ni", "18h", 0.1655, 0.8345, 0.25]], "relaxed_in": "r²SCAN", "starting_structure": "a calculated one from the Alexandria database"}, "values": {"filled_shells": {"Hf 5d": {"electrons_per_atom": 3.1, "centre_eV": -3.0, "lower_mark_eV": -5.2, "upper_mark_eV": -0.8}, "Ni 3d": {"electrons_per_atom": 8.9, "centre_eV": -2.1, "lower_mark_eV": -3.9, "upper_mark_eV": -0.6}}, "states_at_the_fermi_level_per_eV_per_atom": 0.74, "mean_states_per_eV_per_atom_in_ranges_from_the_fermi_level": {"−1.5 to 0 eV": 1.75, "−0.3 to 0 eV": 0.78, "0 to 0.3 eV": 0.82, "0 to 1.5 eV": 0.59}, "shares_at_the_fermi_level_percent": {"Ni 3d": 77, "Hf 5d": 6, "the rest": 17}, "states_at_the_fermi_level_per_eV_per_atom_of_its_element": {"Hf 5d": 0.54, "Ni 3d": 0.76}}, "ground_state": {"method": "r²SCAN", "program": "our DFT code", "energy_above_hull_meV_per_atom": 31, "magnetic_order": "ferromagnetic"}, "notes_on_the_results": {"notes": ["Within 1.5 eV of the Fermi level the density of states, per eV and atom and averaged over about 0.1 eV, is highest (2.57) at −1.15 eV. Within 1.5 eV of the Fermi level it is lowest (0.44) at +0.80 eV.", "The remaining notes are on the crystal's structure and ground state.", "DFT often gives a metal weak moments that the real one lacks, so this one's may not be real."]}, "run_times": {"this_property": ["Our DFT code, r²SCAN single point with density of states (12 atoms, 9×9×9 k-mesh, 16×16×16 k-mesh for the density of states, spin-polarised): 2.5 min on 16 vCPUs (Intel Xeon)."]}}